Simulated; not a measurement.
{"formula": "La4Ce3AcN8", "space_group": "R-3m", "property": "band gap", "method": {"name": "HSE06, without phonons or spin–orbit coupling", "program": "dft", "known_error": "In our tests HSE06 left no gap in two magnets that are measured to have one of about 1 eV or more."}, "notes": ["The calculation keeps the crystal's symmetry, so it could miss a gap that needs orbitals or charges to order, or atoms to pair.", "The remaining notes are on the crystal's structure and ground state.", "r²SCAN leaves the 4f electron of trivalent Ce at the Fermi level, which can make an insulator a metal. A partly filled 4f shell has several states in r²SCAN, and a calculation can end in one that is up to 0.1 eV per atom above the lowest.", "r²SCAN can give a metal moments that are too large, or that the real one lacks, and can choose the wrong order."], "caution": "Some of these results are doubtful; see the notes after them.", "values": {"band_gap_eV": 0.0, "sizes_of_the_largest_moments_within_atomic_spheres_μB": {"Ce": 0.82}}, "structure": {"cell": {"a": 7.411, "c": 18.164}, "sites": [["La", "3a", 0, 0, 0], ["La", "9e", 0.5, 0, 0], ["Ce", "9d", 0.5, 0, 0.5], ["Ac", "3b", 0, 0, 0.5], ["N", "6c", 0, 0, 0.2455], ["N", "18h", 0.16, 0.84, 0.0867]], "relaxed_in": "r²SCAN", "starting_structure": "a calculated one from the Alexandria database"}, "ground_state": {"method": "r²SCAN", "program": "dft", "energy_above_hull_meV_per_atom": 28, "band_gap_eV": 0.0, "band_gap_with_spin_orbit_eV": 0.0, "magnetic_order": "antiferromagnetic", "kind_of_order_is_decided_in_this_method": false}, "notes_on_the_results": {"notes": ["HSE06's state is the lower of two that were found with the d or f orbitals filled differently, by 79 meV per atom.", "The remaining notes are on the crystal's structure and ground state.", "The magnetic order is undecided, since the lowest states are too close to rank with confidence."]}, "run_times": {"this_property": ["HSE06 single point with band energies, 2 runs (32 atoms, 16 k-points, bands at 3 k-points, spin-polarised): 12 to 16 min each on 32 vCPUs (Intel Xeon).", "PBEsol+U single point, 2 runs (32 atoms, 4 k-points, spin-polarised): 40 to 51 s each on 4 vCPUs (Intel Xeon).", "PBEsol+U search for the lowest filling of the orbitals (32 atoms, 4 k-points, spin-polarised, light settings): 3.0 min on 4 vCPUs (Intel Xeon).", "Together these used 15 vCPU-hours."]}}